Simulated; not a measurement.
{"material": "amorphous Al₅₃B₄₀Si₇ oxide", "family": "silicate glasses and oxynitrides", "design": {"base": "Al", "second": "B", "second_percent": 40, "third": "Si", "third_percent": 7, "fourth": null, "fourth_percent": 0, "nitrogen": 0}, "nominal_atomic_percent": {"Al": 20.91, "B": 15.78, "O": 60.55, "Si": 2.76}, "method": "One cell of this glass, which learned potentials quenched from the melt and DFT then relaxed. One cell's values scatter about the glass's. Springs kept the hot anions from pairing. So fast a quench leaves more disorder than a real glass has, and the composition may really crystallise or unmix. VASP then calculated the cells in r²SCAN+rVV10 at one k-point, without spin. A learned potential proposes how the ions follow a strain or a field, and directions in which it slides are pinned. That can leave one cell's modulus a fifth too high. The moduli are Voigt's averages, an upper bound. Neighbours are counted within 1.32 times the cation's usual distance to its three nearest anions, and their means are over the cations. The mean bond length averages each kind of bond's median. The formation energy is from the elements' crystals and molecules, with no correction. The electrons' responses are plain r²SCAN's. The spectrum is of independent electrons on a finer mesh, with the empty bands raised by HSE06's shift. Tauc's line is fitted where α is 30,000 to 200,000 per cm, and no gap is given where it ends well below the cells' lowest transitions. The index is at 633 nm, from ε∞ in a finite field, with that spectrum's dispersion.", "check_against_measurements": {"summary": "Against measurements on dense films and bulk glasses of oxides and oxynitrides, this method's mean error, and its root-mean-square error in a change, were: density 1% low and 5% (45 cases); Young's modulus 18% low and 21% (29 cases); index 1% high and 3% (34 cases); dielectric constant κ 3% low and 37% (76 cases); Tauc gap 13% low and 23% (31 cases, and 1 with no value). Over amorphous materials of all sorts, they were 1% high and 2% for 50 bond lengths, and 1% high and 13% for 53 coordination numbers. No formation energy or thermal conductivity was compared.", "properties": {"density": {"bar": "met", "least_change_taken_as_resolved": "12%"}, "Young's modulus": {"bar": "missed, with an error in a change of 21% (23% among films), against a bar of 11% and 64% for predicting no change", "least_change_taken_as_resolved": "26%"}, "refractive index": {"bar": "missed, with an error in a change of 4.1% among films, against a bar of 3.5% and 19% for predicting no change", "least_change_taken_as_resolved": "7%"}, "dielectric constant κ": {"bar": "missed, with an error in a change of 37% (45% among films), against a bar of 15% and 90% for predicting no change", "least_change_taken_as_resolved": "57%"}, "Tauc gap": {"bar": "missed, with an error in a change of 23%, against a bar of 9% and 39% for predicting no change", "least_change_taken_as_resolved": "26%"}, "mean bond length": {"bar": "missed, with an error in a change of 2.7% among films, against a bar of 2% and 22% for predicting no change", "least_change_taken_as_resolved": "4%"}, "mean coordination number": {"bar": "missed, with an error in a change of 13% (15% among films), against a bar of 10% and 69% for predicting no change", "least_change_taken_as_resolved": "17%"}}}, "atoms_in_the_cell": {"Al": 21, "B": 15, "O": 60, "Si": 3}, "density_g_per_cm3": 2.543, "youngs_modulus_gpa": 95.427, "mean_coordination": 3.974, "mean_bond_length_angstrom": 1.666, "formation_energy_ev_per_atom": -2.913, "static_dielectric_constant": 5.729, "refractive_index": 1.564, "tauc_gap_ev": 6.585, "bulk_modulus_gpa": 59.915, "shear_modulus_gpa": 38.649, "electronic_dielectric_constant": 2.416, "hse06_gap_between_levels_at_gamma_ev": 6.03, "failures": [], "structure_from_the_learned_potential": {"cubic_cell_side_angstrom": 10.521, "positions_angstrom": {"Al": [[7.931, 5.664, 9.315], [7.78, 2.819, 8.177], [9.712, 6.827, 5.949], [2.567, 7.867, 9.526], [5.998, 1.541, 0.209], [10.308, 3.681, 8.911], [5.284, 6.612, 0.244], [1.256, 1.33, 0.39], [3.351, 5.817, 2.901], [4.47, 2.384, 4.797], [6.841, 0.305, 8.004], [0.44, 9.663, 5.293], [1.596, 3.95, 0.807], [2.291, 2.586, 6.603], [10.326, 6.475, 0.518], [7.255, 2.107, 5.079], [4.966, 6.282, 8.142], [0.904, 8.702, 1.815], [6.684, 7.831, 5.905], [0.296, 5.979, 3.072], [2.067, 7.943, 6.661]], "B": [[7.47, 3.165, 2.211], [9.345, 2.321, 3.705], [8.302, 8.227, 7.955], [2.429, 3.606, 8.75], [3.423, 1.682, 9.406], [7.556, 5.446, 1.411], [4.646, 8.984, 7.732], [5.186, 9.283, 0.353], [9.152, 4.498, 4.53], [3.286, 10.44, 5.542], [0.41, 6.259, 8.269], [3.123, 2.946, 2.318], [3.378, 8.242, 1.567], [5.62, 10.198, 4.845], [0.061, 0.363, 2.633]], "O": [[8.111, 4.078, 5.262], [0.229, 9.882, 3.545], [7.898, 2.351, 3.282], [8.014, 4.425, 2.224], [10.024, 10.414, 6.54], [3.68, 8.971, 0.381], [6.604, 9.299, 4.998], [7.839, 9.439, 8.227], [7.132, 4.306, 7.465], [5.915, 8.232, 0.027], [6.269, 5.76, 1.418], [3.199, 3.727, 5.585], [7.043, 1.547, 9.28], [0.489, 7.956, 5.684], [2.164, 9.688, 5.829], [6.635, 2.698, 1.304], [1.286, 7.338, 8.225], [9.056, 1.661, 5.019], [2.622, 4.185, 9.906], [3.08, 4.301, 1.993], [5.187, 10.191, 7.879], [2.885, 6.459, 6.326], [10.289, 5.77, 7.185], [3.897, 2.347, 3.184], [5.418, 7.864, 7.274], [4.45, 2.011, 10.136], [1.371, 3.734, 7.88], [4.411, 5.608, 4.234], [6.186, 5.868, 9.319], [3.293, 8.709, 7.981], [0.202, 5.574, 9.458], [9.944, 3.619, 3.875], [6.79, 6.196, 5.422], [2.098, 2.326, 1.599], [1.192, 7.828, 0.214], [3.25, 2.552, 8.209], [3.399, 1.265, 5.795], [9.586, 5.84, 4.45], [0.425, 2.798, 10.343], [5.891, 3.381, 5.209], [8.378, 7.865, 6.54], [2.525, 8.721, 2.466], [0.895, 1.944, 5.877], [5.631, 10.46, 0.741], [3.856, 6.627, 9.481], [4.951, 5.159, 6.774], [7.238, 1.592, 6.831], [0.484, 5.119, 1.5], [5.82, 1.016, 4.63], [9.559, 2.383, 7.711], [0.511, 10.483, 1.337], [10.241, 7.425, 2.155], [8.61, 4.007, 9.321], [8.621, 7.222, 8.79], [3.953, 6.981, 1.649], [2.369, 0.862, 9.669], [8.493, 6.036, 0.528], [1.857, 6.137, 3.673], [10.099, 1.579, 2.76], [4.317, 9.736, 5.008]], "Si": [[3.731, 5.301, 5.637], [9.983, 1.488, 6.394], [6.608, 4.694, 5.99]]}}, "structure_relaxed_by_dft": {"cubic_cell_side_angstrom": 10.501, "positions_angstrom": {"Al": [[7.913, 5.65, 9.289], [7.769, 2.818, 8.181], [9.685, 6.818, 5.934], [2.553, 7.87, 9.51], [5.975, 1.562, 0.22], [10.296, 3.679, 8.89], [5.262, 6.6, 0.24], [1.26, 1.302, 0.378], [3.359, 5.786, 2.88], [4.467, 2.378, 4.782], [6.831, 0.316, 8.009], [0.433, 9.64, 5.28], [1.604, 3.927, 0.796], [2.285, 2.589, 6.572], [10.31, 6.454, 0.528], [7.242, 2.101, 5.082], [4.947, 6.278, 8.119], [0.881, 8.68, 1.831], [6.677, 7.818, 5.888], [0.304, 5.927, 3.078], [2.061, 7.937, 6.649]], "B": [[7.436, 3.178, 2.224], [9.321, 2.31, 3.694], [8.291, 8.223, 7.951], [2.43, 3.615, 8.716], [3.427, 1.671, 9.365], [7.539, 5.452, 1.413], [4.64, 8.979, 7.719], [5.159, 9.28, 0.358], [9.134, 4.483, 4.541], [3.279, 10.422, 5.526], [0.407, 6.252, 8.252], [3.142, 2.92, 2.296], [3.354, 8.228, 1.569], [5.617, 10.172, 4.829], [0.039, 0.353, 2.615]], "O": [[8.093, 4.054, 5.273], [0.212, 9.853, 3.533], [7.869, 2.356, 3.285], [8.0, 4.434, 2.235], [10.002, 10.379, 6.543], [3.647, 8.96, 0.378], [6.601, 9.27, 4.965], [7.831, 9.435, 8.235], [7.122, 4.308, 7.475], [5.885, 8.227, 0.029], [6.247, 5.76, 1.419], [3.192, 3.727, 5.554], [7.041, 1.549, 9.287], [0.491, 7.934, 5.664], [2.154, 9.674, 5.813], [6.594, 2.722, 1.317], [1.277, 7.34, 8.207], [9.036, 1.641, 5.011], [2.625, 4.188, 9.875], [3.092, 4.277, 1.967], [5.184, 10.186, 7.87], [2.899, 6.464, 6.315], [10.267, 5.76, 7.163], [3.93, 2.331, 3.16], [5.414, 7.855, 7.256], [4.443, 2.035, 10.101], [1.37, 3.745, 7.844], [4.429, 5.599, 4.21], [6.172, 5.875, 9.298], [3.286, 8.704, 7.964], [0.203, 5.562, 9.441], [9.93, 3.608, 3.878], [6.788, 6.182, 5.415], [2.11, 2.297, 1.582], [1.183, 7.807, 0.223], [3.238, 2.543, 8.172], [3.394, 1.268, 5.775], [9.564, 5.823, 4.449], [0.447, 2.779, 10.304], [5.878, 3.369, 5.214], [8.363, 7.864, 6.531], [2.502, 8.7, 2.474], [0.897, 1.923, 5.857], [5.588, 10.464, 0.754], [3.839, 6.625, 9.458], [4.943, 5.149, 6.754], [7.229, 1.593, 6.834], [0.489, 5.086, 1.497], [5.815, 1.013, 4.625], [9.542, 2.389, 7.693], [0.502, 10.447, 1.322], [10.23, 7.381, 2.176], [8.603, 3.999, 9.318], [8.613, 7.206, 8.773], [3.936, 6.966, 1.64], [2.378, 0.843, 9.635], [8.476, 6.034, 0.526], [1.869, 6.066, 3.683], [10.062, 1.573, 2.738], [4.312, 9.708, 5.008]], "Si": [[3.724, 5.299, 5.606], [9.964, 1.475, 6.386], [6.589, 4.685, 5.994]]}}, "run_times": ["melt and quench on the learned potential PET-MAD-S 1.6, 6 runs (99 to 101 atoms): 3,081 to 4,462 s each on 4 vCPUs (AMD EPYC, Intel Xeon).", "r²SCAN+rVV10 relaxation in VASP, 6 runs (99 to 101 atoms): 193 to 344 s each on 16 vCPUs (AMD EPYC, Intel Xeon).", "r²SCAN response to a field in VASP, 4 runs (99 to 101 atoms): 423 to 827 s each on 16 vCPUs (AMD EPYC, Intel Xeon).", "r²SCAN+rVV10 force constants in VASP, 4 runs (99 to 101 atoms): 474 to 764 s each on 16 vCPUs (AMD EPYC, Intel Xeon).", "r²SCAN+rVV10 elastic constants in VASP, 5 runs (99 to 101 atoms): 482 to 695 s each on 16 vCPUs (AMD EPYC, Intel Xeon).", "HSE06 levels in VASP, 4 runs (99 to 101 atoms): 77 to 103 s each on 16 vCPUs (AMD EPYC, Intel Xeon).", "r²SCAN optical spectrum in VASP, 4 runs (99 to 101 atoms): 311 to 497 s each on 16 vCPUs (AMD EPYC, Intel Xeon).", "r²SCAN+rVV10 elastic constants in VASP, with no result: 634 s on 16 vCPUs (AMD EPYC)."]}